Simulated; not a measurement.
{"formula": "Pd2Au3In2", "space_group": "C2/m", "property": "relaxed structure and formation energy", "method": {"name": "r²SCAN", "program": "dft", "known_error": "On alloys and other crystals with few anions or none in our tests, it missed measured formation enthalpies by 0.05 eV per atom and volumes by 1.5% on average. Its competing phases and elements may have used any of our builds. Put on one zero, their energies agreed within 0.13 meV per atom in nine of ten, but about one magnetic run in fifty ended in another state."}, "notes": ["A learned potential took the relaxation's first steps, and DFT finished it. No distortion of lower symmetry was looked for, except any that an order of spins or orbitals brings, so the crystal may be unstable against one.", "The values with spin–orbit coupling rest on a further run, with no atom moved. All the others leave it out.", "The hull is built from a list of measured and predicted phases of these elements, in the same method. Most of those were relaxed by a learned potential and then loosely by DFT, which in a few left the potential's cell as it was.", "In our tests the cohesive energies of 22 transition metals missed by 0.4 eV per atom on average, and a compound carries its elements' errors in proportion.", "The states at the Fermi level are averaged over about 0.1 eV.", "A label such as Au1 counts that element's sites, in the structure's order.", "The formation energy is relative to fcc Pd (ferromagnetic in r²SCAN, unlike the real metal; the moments lower that metal by about 10 meV per Pd atom), fcc Au and tetragonal In.", "Our list of phases has no other structure of this formula, so none was compared."], "values": {"formation_energy_eV_per_atom": -0.339, "energy_above_hull_meV_per_atom": 15, "cohesive_energy_eV_per_atom": 3.66, "band_gap_eV": 0.0, "states_at_fermi_level_per_eV_per_atom": 0.28, "unenhanced_sommerfeld_coefficient_mJ_per_K2_per_mol_of_atoms": 0.65, "density_g_per_cm3": 13.93, "volume_Å3_per_atom": 17.6, "magnetic_order": "none", "formation_energy_with_spin_orbit_eV_per_atom": -0.34, "band_gap_with_spin_orbit_eV": 0.0, "states_at_fermi_level_with_spin_orbit_per_eV_per_atom": 0.28, "dimensions_of_bonding": 3, "is_polar": false, "nearest_neighbours_Å": {"Pd–In": 2.77, "Au–Au": 2.84, "Pd–Au": 2.86}, "neighbours": {"Pd": "4 In (2 at 2.77, 1 at 2.82 and 1 at 2.87 Å), 6 Au at 2.86 to 3.00 Å and 2 Pd at 3.03 Å [cuboctahedron]", "Au1": "6 Pd (4 at 2.86 and 2 at 2.90 Å), 4 In at 2.91 Å and 2 Au at 2.93 Å [cuboctahedron]", "Au2": "4 Au (1 at 2.84 and 3 at 2.93 Å), 5 In (1 at 2.86, 2 at 2.94 and 2 at 3.08 Å) and 3 Pd (2 at 2.94 and 1 at 3.00 Å) [cuboctahedron]", "In": "4 Pd (2 at 2.77, 1 at 2.82 and 1 at 2.87 Å), 7 Au at 2.86 to 3.08 Å and 1 In at 3.33 Å"}, "lowest_mixture_of_other_formulas": [{"formula": "Pd2AuIn", "space_group": "P4/mmm", "share_of_atoms": 0.429, "formation_energy_eV_per_atom": -0.478, "structure_is_from": "OQMD"}, {"formula": "PdAu3In", "space_group": "Cmcm", "share_of_atoms": 0.357, "formation_energy_eV_per_atom": -0.251, "structure_is_from": "Alexandria"}, {"formula": "AuIn", "space_group": "Cmcm", "share_of_atoms": 0.214, "formation_energy_eV_per_atom": -0.28, "structure_is_from": "our own calculations"}], "energy_above_that_mixture_meV_per_atom": 15}, "structure": {"cell": {"a": 8.887, "b": 4.138, "c": 6.798, "beta": 99.78}, "sites": [["Pd", "4i", 0.2877, 0, 0.8529], ["Au", "2a", 0, 0, 0], ["Au", "4i", 0.1385, 0, 0.4226], ["In", "4i", 0.4155, 0, 0.2615]], "relaxed_in": "r²SCAN", "before_relaxation": {"source": "a calculated one from the Alexandria database", "space_group": "C2/m", "cell": {"a": 8.921, "b": 4.209, "c": 6.87, "beta": 99.92}, "sites": [["Pd", "4i", 0.2875, 0, 0.8523], ["Au", "2a", 0, 0, 0], ["Au", "4i", 0.1393, 0, 0.4225], ["In", "4i", 0.4162, 0, 0.2601]]}}, "notes_on_the_results": {"notes": ["The relaxed crystal is itself among the listed phases, one from Alexandria.", "No lower state came from starting with parallel spins."]}, "run_times": {"relaxation_and_ground_state": ["The learned potential PET-MAD, first guess at the structure, which DFT may not use (7 atoms): 18 s on 4 vCPUs (Intel Xeon).", "r²SCAN single point, 4 runs (7 atoms): from 12 s (288 k-points, light settings) to 19 s (288 k-points, spin-polarised, light settings) on 4 vCPUs (AMD EPYC), summing to 64 s.", "r²SCAN single point (7 atoms, 768 k-points): 11 s on 16 vCPUs (AMD EPYC).", "r²SCAN relaxation, 2 runs (7 atoms): 19 s (300 k-points, 12 steps) and 24 s (768 k-points, 6 steps) on 16 vCPUs (AMD EPYC).", "r²SCAN single point with band energies (7 atoms, 400 k-points, bands at 482 k-points): 14 s on 16 vCPUs (AMD EPYC).", "r²SCAN single point with density of states (7 atoms, 192 k-points, 1,536-point k-mesh for the density of states): 8 s on 16 vCPUs (AMD EPYC).", "r²SCAN+SOC single point with density of states (7 atoms, 192 k-points, 1,536-point k-mesh for the density of states): 39 s on 16 vCPUs (AMD EPYC).", "Together these used 36 vCPU-minutes."]}}